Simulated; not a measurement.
{"formula": "RbCuMnSe2", "space_group": "I-4m2", "property": "magnetic ordering temperature, exchange couplings and magnons", "method": {"name": "r²SCAN linear response, with a classical Monte Carlo", "program": "The DFT code and UppASD 6.0.2", "known_error": "On insulators it came within a fifth of the measured ordering temperature for 10 of 16 in our first test, but within a quarter for only 3 of 11 in a second, where it gave 0.5 to 5 times the measured one."}, "notes": ["The spins are turned slightly, with all the electrons free to relax, and the energy is mapped on E = −Σ J e·e over pairs of unit vectors, so a positive J favours parallel spins.", "The magnons are from linear spin-wave theory without anisotropy.", "The response is on a k-mesh of 90 points, with 112 empty bands and a smearing of 0.05 eV.", "The Curie–Weiss temperature is much rougher than an ordering temperature, and can have the wrong sign where couplings compete.", "A coupling's neighbours are the number of such pairs that an atom of its first site has, on average.", "With the same couplings, quantum spins S would have mean-field and Curie–Weiss temperatures (S + 1)/S times as large as these classical ones.", "For Cr, Mn, Fe and Ni, r²SCAN's couplings are about 1.1 to 1.7 times too strong (judging by Alaei et al., arXiv:2504.15764). Classical spins order too low, which partly hides that in the temperature.", "The remaining notes are on the crystal's structure and ground state.", "r²SCAN can choose the wrong magnetic order, or give one to a crystal that really has none."], "caution": "Some of these results are doubtful; see the notes after them.", "structure": {"cell": {"a": 4.102, "c": 14.275}, "sites": [["Rb", "2a", 0, 0, 0], ["Cu", "2c", 0, 0.5, 0.25], ["Mn", "2d", 0, 0.5, 0.75], ["Se", "4e", 0, 0, 0.353]], "relaxed_in": "r²SCAN", "starting_structure": "a calculated one, made by putting other elements into a structure from the Materials Project or the Crystallography Open Database and relaxing it with the learned potential PET-OMat"}, "values": {"neel_temperature_K": 187, "mean_field_temperature_K": 446, "curie_weiss_temperature_K": -429, "model_keeps_the_order": true, "magnon_bandwidth_meV": 50, "fastest_magnon_speed_km_per_s": 21, "slowest_magnon_speed_km_per_s": 0.25, "mean_spins_with_what_they_induce_μB": {"Mn": 4.82}, "chief_couplings": [{"pair": "Mn–Mn", "distance_Å": 4.1, "neighbours": 4, "spins": "opposed", "J_meV": -27.9}, {"pair": "Mn–Mn", "distance_Å": 5.8, "neighbours": 4, "spins": "parallel", "J_meV": 1.1}, {"pair": "Mn–Mn", "distance_Å": 7.7, "neighbours": 8, "spins": "half opposed", "J_meV": -0.28}]}, "ground_state": {"method": "r²SCAN", "program": "dft", "energy_above_hull_meV_per_atom": 0, "magnetic_order": "antiferromagnetic"}, "notes_on_the_results": {"notes": ["In this calculation it is an insulator.", "All of one atom's couplings add up to: Mn +115 meV. In such a sum each counts as positive where it favours this order. The model fades them out between 7 and 14 Å, and each sum is of the faded ones, though the chief couplings are given whole. In the model, parallel spins lie 113 meV per spin above this order, with the structure held.", "In the model this order is stable against every small turn, so no spiral, canting or other order lies lower.", "In one direction its order has next to no stiffness, since its layers or chains are hardly coupled or since couplings cancel, and a lone layer or chain of such spins never quite orders. So the Monte Carlo's figure is only an estimate: the temperature at which the order spreads across the finite sample that was simulated, or across one of its layers. Whether and where the real crystal orders would depend on its anisotropy and on quantum fluctuations, which are left out.", "The remaining notes are on the crystal's structure and ground state.", "Without a U, the gap in r²SCAN of a compound with moments on an open d shell can be several times too narrow."]}, "run_times": {"this_property": ["r²SCAN single point (10 atoms, 64 k-points, spin-polarised, light settings): 21 s on 4 vCPUs (Intel Xeon).", "r²SCAN single point with exchange couplings (10 atoms, 90 k-points, spin-polarised): 3.0 min on 16 vCPUs (Intel Xeon).", "UppASD, classical Heisenberg Monte Carlo temperature scan with the model's ground state and spin waves (2 spins and 100 couplings per cell, supercells of some thousands of spins): 35 s on 16 vCPUs (AMD EPYC).", "Together these used 59 vCPU-minutes."]}}